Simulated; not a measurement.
{"formula": "Ca4CdO5", "space_group": "C2/m", "property": "electric field gradients and quadrupole couplings", "method": {"name": "r²SCAN", "program": "dft", "known_error": "In our tests on 74 crystals, 83 quadrupole couplings of various elements lay typically 10% from the measured ones, and within 25% four times in five, though small ones can be far off."}, "notes": ["The gradients are for atoms at rest. Vzz is the tensor's principal value of largest size. A coupling is the size of eQVzz/h, for the isotope's tabulated quadrupole moment Q (Stone, IAEA, INDC(NDS)-0833, 2021). A site's number counts its element's sites in the structure's order.", "The remaining notes are on the crystal's structure and ground state.", "The gap in r²SCAN is typically 20 to 30% too narrow, by our tests."], "values": {"sites": {"Ca1": {"Vzz_1e21_V_per_m2": -0.3, "asymmetry": 0.52, "isotope": "43Ca", "quadrupole_coupling_size_MHz": 0.292, "highest_NQR_line_MHz": 0.061}, "Ca2": {"Vzz_1e21_V_per_m2": 0.21, "asymmetry": 0.75, "isotope": "43Ca", "quadrupole_coupling_size_MHz": 0.209, "highest_NQR_line_MHz": 0.042}, "Cd": {"Vzz_1e21_V_per_m2": -0.152, "asymmetry": 0.14}, "O1": {"Vzz_1e21_V_per_m2": 0.108, "asymmetry": 0.35, "Vzz_axis": "at 78° to its shortest bond (to Ca)", "isotope": "17O", "quadrupole_coupling_size_MHz": 0.067, "highest_NQR_line_MHz": 0.02}, "O2": {"Vzz_1e21_V_per_m2": 3.46, "asymmetry": 0.02, "Vzz_axis": "along its bonds to Ca and Cd", "isotope": "17O", "quadrupole_coupling_size_MHz": 2.14, "highest_NQR_line_MHz": 0.642}, "O3": {"Vzz_1e21_V_per_m2": -3.51, "asymmetry": 0.01, "Vzz_axis": "towards a neighbouring Ca", "isotope": "17O", "quadrupole_coupling_size_MHz": 2.17, "highest_NQR_line_MHz": 0.651}}}, "structure": {"cell": {"a": 11.171, "b": 3.384, "c": 8.252, "beta": 119.39}, "sites": [["Ca", "4i", 0.2023, 0, 0.801], ["Ca", "4i", 0.4019, 0, 0.6042], ["Cd", "2a", 0, 0, 0], ["O", "2c", 0, 0, 0.5], ["O", "4i", 0.2015, 0, 0.3021], ["O", "4i", 0.3986, 0, 0.1002]], "relaxed_in": "r²SCAN", "starting_structure": "a calculated one from the Alexandria database"}, "ground_state": {"method": "r²SCAN", "program": "dft", "energy_above_hull_meV_per_atom": 0, "magnetic_order": "none"}, "notes_on_the_results": {"notes": ["By Löwdin's projections, O1's p orbital along the axis of Vzz holds 1.69 electrons, and the two across it 1.69 each on average; O2's p orbital along the axis of Vzz holds 1.67 electrons, and the two across it 1.72 each on average; O3's p orbital along the axis of Vzz holds 1.74 electrons, and the two across it 1.70 each on average. These counts move charge from anions to cations, so they compare only between sites with like neighbours, and to about 0.03 electron. In our tests an imbalance of under 0.2 electron followed the gradient poorly."]}, "run_times": {"this_property": ["r²SCAN single point with electric field gradients (10 atoms, 288 k-points): 17 s on 4 vCPUs (Intel Xeon).", "r²SCAN single point (10 atoms, 288 k-points): 28 s on 4 vCPUs (Intel Xeon).", "Together these used 3.0 vCPU-minutes."]}}